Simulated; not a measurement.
{"material": "amorphous B₅₄C₄₆ at 1.868 g/cm³", "nominal_atomic_percent": {"B": 54.0, "C": 46.0}, "how_its_cells_were_made": "Learned potentials (NEPs) cooled 6 melts of about 100 atoms (starting temperature 2900 to 3400 K) at 6.3 to 7.5 K/ps, at the stated density. Of several coolings of each, the amorphous one of lowest energy was annealed by the learned potential PET-MAD. The amorphous ones were 6 from NEP89. VASP, in r²SCAN+rVV10 without spin, then relaxed each glass's atoms at 0 K. Springs hindered gas molecules from forming while it was hot. The density is an input. So fast a quench leaves far more dangling bonds than a real film has, and the composition may really crystallise or unmix.", "cell": "Number 1 of 6. One cell's values scatter about the glass's.", "atoms_in_the_cell": {"B": 54, "C": 46}, "structure": {"method": "A learned potential's quench, last relaxed in r²SCAN+rVV10 by our DFT code.", "cubic_cell_side_angstrom": 10.033, "positions_angstrom": {"B": [[6.5, 7.73, 2.31], [4.3, 6.03, 4.03], [3.25, 9.25, 7.2], [7.62, 8.6, 6.61], [5.34, 9.41, 5.73], [6.86, 7.34, 4.14], [8.37, 7.3, 4.86], [4.95, 3.21, 7.79], [3.04, 6.83, 6.15], [7.73, 2.07, 3.15], [9.23, 4.99, 5.89], [9.1, 4.63, 9.46], [7.83, 1.52, 0.52], [0.46, 2.59, 6.04], [7.59, 3.75, 7.56], [10.03, 9.04, 4.04], [2.86, 3.83, 3.47], [2.47, 7.16, 8.71], [2.71, 5.88, 1.79], [7.11, 5.99, 6.84], [0.42, 6.21, 7.93], [7.92, 5.72, 1.19], [1.47, 9.9, 8.12], [0.3, 5.92, 2.12], [1.08, 1.86, 4.09], [9.1, 3.41, 1.44], [6.8, 3.71, 9.78], [0.69, 3.85, 1.95], [0.4, 4.06, 3.94], [0.27, 2.25, 8.83], [3.71, 9.36, 9.66], [9.01, 9.85, 8.48], [5.56, 7.67, 5.39], [6.71, 1.28, 7.1], [4.69, 7.72, 2.14], [4.02, 0.89, 7.56], [0.56, 6.48, 6.1], [1.88, 5.55, 4.27], [8.62, 7.32, 8.9], [4.72, 5.32, 6.56], [9.95, 7.93, 5.28], [5.54, 1.38, 9.39], [8.67, 2.34, 5.58], [5.58, 6.7, 3.28], [7.27, 0.1, 4.77], [2.53, 4.98, 7.15], [9.4, 0.83, 2.45], [6.33, 9.04, 3.72], [9.48, 1.81, 7.16], [3.25, 3.06, 5.63], [6.07, 1.63, 1.65], [2.84, 0.97, 5.75], [9.21, 7.14, 1.76], [1.29, 4.83, 9.7]], "C": [[1.47, 3.13, 3.19], [9.55, 8.45, 2.64], [3.0, 0.17, 8.46], [1.35, 8.42, 7.63], [3.11, 5.36, 3.27], [6.12, 4.14, 8.37], [0.13, 7.88, 7.01], [9.58, 6.25, 4.85], [8.39, 1.26, 4.42], [6.46, 2.26, 0.23], [8.84, 8.44, 7.72], [3.93, 0.07, 6.05], [5.48, 9.08, 2.37], [7.9, 2.31, 7.03], [0.18, 0.82, 8.21], [9.95, 0.73, 3.9], [9.12, 9.5, 1.88], [4.9, 0.17, 0.18], [7.08, 7.26, 5.89], [1.39, 5.15, 1.2], [7.58, 7.12, 1.36], [8.4, 5.11, 7.2], [5.18, 2.76, 3.75], [8.09, 4.37, 0.61], [9.65, 3.64, 5.22], [5.47, 0.17, 1.44], [8.49, 7.8, 0.31], [0.37, 5.63, 3.7], [3.53, 7.18, 1.18], [3.78, 3.97, 6.88], [6.73, 9.95, 6.28], [8.62, 1.98, 1.82], [0.28, 3.59, 9.35], [4.02, 3.04, 4.29], [5.3, 1.65, 7.86], [9.03, 5.86, 8.49], [2.74, 7.85, 7.25], [1.93, 5.77, 5.82], [6.23, 2.39, 3.05], [3.2, 7.84, 9.99], [1.81, 5.65, 8.46], [8.26, 0.24, 9.75], [8.55, 9.24, 0.6], [1.9, 2.1, 5.56], [4.41, 6.55, 5.53], [5.93, 5.37, 7.5]]}}, "density": {"method": "It's an input.", "g_per_cm3": 1.87}, "pressure": {"method": "The static pressure at that density, in r²SCAN+rVV10 by our DFT code.", "known_error": "It was within 1.5 GPa of VASP's in 19 films. It depends on the quench, and isn't a prediction of a deposited film's stress.", "gpa": -6.4}, "thermal_conductivity": {"method": "Calculated by the harmonic theory of Allen and Feldman, in r²SCAN+rVV10 without spin, by our plane-wave PAW DFT code. That relaxed the cell's atoms again at its volume, to 0.003 eV/Å, and found its force constants by perturbation theory, at 500 eV and the k-point (¼, ¼, ¼). They were interpolated to 4×4×4 wavevectors. The long-ranged forces of the Born charges are left out in this cell, where the filled and empty levels at that k-point, which may be a defect's, lie within 0.5 eV, and the levels there are smeared by 0.05 eV. A mode's diffusivity sums its couplings to the others by the heat flux, and we gave that sum's delta function a Gaussian's standard deviation of 2.2 meV, which is four spacings of the lower half of the modes. The modes have Bose–Einstein statistics, and the structure is frozen at every temperature. Anharmonicity, the long free paths of sound waves, any electrons' heat and a film's interfaces are left out.", "known_error": "It failed its check, and can read far too low. For 17 films of silicon nitride, silicon and carbon at room temperature, it gave a median 0.7 of the measured value, and 0.4 to 1.0 for eight in ten. It told them apart no better than one constant does. Hydrogenated silicon came out at a third of the measured value, and a bulk diamond-like carbon at under a tenth. Three carbon films read 0.8 to 1.5 at room temperature, and 0.4 to 0.9 at 100 K.", "cautions": ["Some of these results are doubtful; see the notes after them."], "at_300_k_w_per_m_k": 1.43, "along_x_y_and_z_at_300_k_w_per_m_k": [1.41, 1.58, 1.31], "by_temperature_w_per_m_k": {"100 K": 0.393, "150 K": 0.701, "200 K": 0.992, "250 K": 1.24, "300 K": 1.43, "400 K": 1.71, "500 K": 1.88, "600 K": 1.99}, "notes_on_the_results": {"cautions": ["In this cell, halving or doubling the Gaussian changes the value at 100 K by 17%."]}}, "notes_on_the_results": {"remarks": ["The cells that count have small voids, as 2% of their volume lies over 2.5 Å from any atom."]}, "run_times": ["r²SCAN+rVV10 relaxation, perturbation theory and Allen–Feldman sums in our DFT code (100 atoms): 343 s on 16 vCPUs (AMD EPYC)."]}